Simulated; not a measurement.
{"formula": "MgSn2Bi", "space_group": "P2_1/m", "property": "electric field gradients and quadrupole couplings", "method": {"name": "r²SCAN+rVV10", "program": "dft", "known_error": "In our tests on 74 crystals, 83 quadrupole couplings of various elements lay typically 10% from the measured ones, and within 25% four times in five, though small ones can be far off."}, "notes": ["The gradients are for atoms at rest. Vzz is the tensor's principal value of largest size. A coupling is the size of eQVzz/h, for the isotope's tabulated quadrupole moment Q (Stone, IAEA, INDC(NDS)-0833, 2021, and for Bi arXiv:2503.19488). A site's number counts its element's sites in the structure's order. The gradients are calculated with harder PAW data than usual, which can change the gradients at elements other than Bi by about a tenth.", "Spin–orbit coupling is left out, which can move the gradients at and beside Sn and Bi. In our tests it moved some heavy elements' by next to nothing, and Bi's in Bi₂Se₃ by over half."], "caution": "Some of these results are doubtful; see the notes after them.", "structure": {"cell": {"a": 4.511, "b": 4.269, "c": 11.276, "beta": 90.48}, "sites": [["Mg", "2e", 0.1027, 0.25, 0.3735], ["Sn", "2e", 0.1002, 0.25, 0.8666], ["Sn", "2e", 0.3905, 0.25, 0.1132], ["Bi", "2e", 0.386, 0.25, 0.6245]], "relaxed_in": "r²SCAN+rVV10", "starting_structure": "a calculated one from the Alexandria database"}, "values": {"sites": {"Mg": {"Vzz_1e21_V_per_m2": -0.53, "asymmetry": 0.84, "isotope": "25Mg", "quadrupole_coupling_size_MHz": 2.54, "highest_NQR_line_MHz": 0.688}, "Sn1": {"Vzz_1e21_V_per_m2": 3.27, "asymmetry": 0.72}, "Sn2": {"Vzz_1e21_V_per_m2": -9.12, "asymmetry": 0.44}, "Bi": {"Vzz_1e21_V_per_m2": 55.3, "asymmetry": 0.55, "Vzz_axis": "towards a neighbouring Sn", "isotope": "209Bi", "quadrupole_coupling_size_MHz": 565, "highest_NQR_line_MHz": 91.7}}}, "ground_state": {"method": "r²SCAN+rVV10", "program": "dft", "energy_above_hull_meV_per_atom": 110, "magnetic_order": "none"}, "notes_on_the_results": {"notes": ["By Löwdin's projections, Bi's p orbital along the axis of Vzz holds 1.06 electrons, and the two across it 1.47 each on average. These counts move charge from anions to cations, so they compare only between sites with like neighbours, and to about 0.03 electron. In our tests such counts followed large changes of a gradient, but not always those of about 10%.", "At Mg, Sn1 and Sn2, a coarser mesh of k-points may change the gradient by up to a quarter, or by 0.04 × 10²¹ V/m² where it is small.", "Where the asymmetry is near 1, Vzz's sign and axis say little."]}, "run_times": {"this_property": ["r²SCAN+rVV10 single point with electric field gradients, 2 runs (8 atoms, 800 eV cutoff): 51 s (800 k-points) and 90 s (1,820 k-points) on 16 vCPUs (AMD EPYC).", "r²SCAN+rVV10 single point (8 atoms, 384 k-points): 13 s on 16 vCPUs (AMD EPYC).", "Together these used 41 vCPU-minutes."]}}